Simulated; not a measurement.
{"step": "Hf–O + HF → Hf–F + H–O", "site": "one of the stack's own Hf–O bonds", "place": "2.2 Å into the amorphous HfO₂ from interface 1, monolayer WS₂ under amorphous HfO₂", "stack": "amorphous HfO₂ on monolayer WS₂", "series": ["the reactions of one bond (at Hf63–O190, one of the stack's own Hf–O bonds) in a stack of amorphous HfO₂ on monolayer WS₂, by the reagent"], "model": "The clean cell has 198 atoms and is 12.7 × 11.0 Å in the plane. It repeats 6 Å of monolayer WS₂ and 13 Å of amorphous HfO₂, with no vacuum. The periodic stack alternates unstrained monolayer WS₂ with amorphous HfO₂, whose outermost O atoms are 11 Å apart, across van der Waals gaps. One S atom has a weak bond of 2.9 Å to an exposed Hf. The oxide's faces have 2.9 hydroxyl groups per nm². The oxide was melted and quenched alone, between flat walls, on the learned potential NEP89, and then annealed on the learned potential PET-MAD, while a restraint kept the film from polarising along the normal. This one was chosen from 8 that r²SCAN+rVV10 relaxed, by their energies, gaps, built-in fields and odd coordinations. It was made with Mo, of which W then replaced all. r²SCAN+rVV10 aged it by keeping whichever of 294 local disturbances lowered it without ordering the glass further, and relaxed its atoms and its period. It is one model of many possible local structures.", "method": "Plane-wave PAW DFT in our DFT code, with waves that fade out about a cutoff of 510 eV and end at 561, the one k-point (¼, ¼, ¼) and 0.01 eV of Gaussian smearing. A model of springs sketched routes for this step, with its possible partners and the sides from which they meet. PET-MAD and another learned potential followed those, and proposed 2 routes. The meta-GGA r²SCAN took a single point at each one's top, and relaxed the ends of each, with all atoms free in a fixed lattice. It ran a climbing-image nudged elastic band of five inner images on 1 of them. The screened hybrid HSE06 then relaxed that route's ends and band again. The values in the double range-separated hybrid HISS are single points on HSE06's structures. The values in the GGA RPBE are single points on r²SCAN's structures. In this stack r²SCAN has rVV10 and HSE06 has D3(BJ), and the others have no dispersion. The periodic images of each stage's fitted dipole are removed by this study's own model of layered dielectrics. In the model that corrects for periodic images, the sheet has its bulk crystal's permittivities over one layer's spacing, and a further 0.6 Å of vacuum, with smoothed edges, parts it from the insulator on each side. That width was fitted to the far atoms' potentials in 58 charged states of such stacks with glasses, and in five with h-BN. Every functional's start, top and end were solved with a search for lower electronic states. This is one step at one site of one model, and another mechanism can be lower. The energies have no vibrations, tunnelling or temperature.", "known_errors": "Against 10 measured activation energies of H₂'s reaction with dangling bonds and of the H's loss, with zero-point terms, HSE06 was 0.35 eV off on average (16% of their size). That missed our marks, but beat predicting no change between like cases. The others' mean misses were: HISS 0.36 eV (17%), r²SCAN 0.39 eV (18%). At the Si and Ge of a channel, its barriers counted from H₂ in the gas were on average 0.33 eV too low (21%), and its energies to free an H atom 0.48 eV too high (18%). Some of the measured barriers count from H₂ dissolved in the oxide, which could move that first error by 0.1 eV (6%) either way. Those are all in Si, SiGe, SiC or SiO₂, and no other material's, passivant's or step's energy was checked. In 162 cases drawn at random, a wider search from another seed found a top over 0.1 eV lower in r²SCAN for 11, by up to 1.05 eV (65% of its barrier). In 124 cases, VASP's r²SCAN barrier on the same structures differed by 0.01 eV on average (0.9%).", "notes": ["In HSE06 and r²SCAN the start reacted as it relaxed, so it was relaxed again with Hf63–F199 and O190–H200 held apart, at about a learned potential's distance. It is no minimum, and energies that count from it depend on that distance.", "In HSE06 and r²SCAN the program warned that the band's barrier is doubtful.", "In HSE06 and r²SCAN no point of the path is higher than its start, which stands for the top."], "conventions": "The reaction energy is the end's less the start's. Each is this route's own local minimum, with the reactants or the products side by side, and their lowest form can lie well under it. Atoms keep their numbers in the clean stack, but for added ones and the site's own H, which follow those, and z runs across the layers. Each near atom is given in one periodic image, so a bond may cross the cell's edge. An IAO charge is an atom's charge in our DFT code's intrinsic atomic orbitals.", "bonds_in_HSE06": {"broken": ["Hf63–O190", "Hf75–O95", "F199–H200"], "formed": ["Hf77–O160", "O190–H200"]}, "barrier_eV": {"HSE06": 0.0, "HISS": 0.0, "r²SCAN": 0.0, "RPBE": 0.0}, "reverse_barrier_eV": {"HSE06": 1.31, "HISS": 1.41, "r²SCAN": 1.31, "RPBE": 1.34}, "reaction_energy_eV": {"HSE06": -1.31, "HISS": -1.41, "r²SCAN": -1.31, "RPBE": -1.34}, "eV over the neutral site alone and HF in the gas": {"start": {"HSE06": 0.26, "HISS": 0.49, "r²SCAN": 0.11, "RPBE": 1.15}, "top": {"HSE06": 0.26, "HISS": 0.49, "r²SCAN": 0.11, "RPBE": 1.15}, "end": {"HSE06": -1.05, "HISS": -0.92, "r²SCAN": -1.2, "RPBE": -0.19}}, "agreement_of_the_functionals": {"spread_of_the_barrier": "0.00 eV, where HSE06's barrier is 0.00 eV", "all_give_the_reaction_energy_one_sign": true}, "paths": {"HSE06": {"distance_along_it_angstrom": [0.0, 0.55, 1.11, 1.61, 2.18, 2.74, 3.25], "uncorrected_energy_eV": [0.0, -0.35, -0.96, -1.15, -1.28, -1.31, -1.31], "lengths_angstrom": {"Hf63–O190": [2.3, 2.38, 2.55, 2.76, 3.03, 3.12, 3.13], "Hf63–F199": [2.23, 2.24, 2.05, 2.01, 2.0, 2.0, 2.0], "Hf75–O95": [2.4, 2.4, 2.42, 2.55, 2.8, 2.95, 2.96], "Hf77–O160": [2.99, 2.95, 2.84, 2.61, 2.37, 2.3, 2.3], "O190–H200": [1.97, 1.35, 0.99, 0.97, 0.97, 0.97, 0.97], "F199–H200": [0.95, 1.06, 1.53, 1.69, 1.73, 1.75, 1.75]}}, "r²SCAN": {"distance_along_it_angstrom": [0.0, 0.55, 1.09, 1.63, 2.19, 2.74, 3.22], "uncorrected_energy_eV": [0.0, -0.36, -0.95, -1.15, -1.27, -1.3, -1.31], "lengths_angstrom": {"Hf63–O190": [2.31, 2.39, 2.56, 2.8, 3.06, 3.12, 3.15], "Hf63–F199": [2.23, 2.23, 2.05, 2.01, 2.01, 2.01, 2.01], "Hf75–O95": [2.42, 2.41, 2.44, 2.58, 2.81, 2.9, 2.97], "Hf77–O160": [2.96, 2.93, 2.82, 2.57, 2.36, 2.32, 2.29], "O190–H200": [1.97, 1.34, 1.0, 0.98, 0.98, 0.98, 0.98], "F199–H200": [0.96, 1.08, 1.54, 1.7, 1.73, 1.73, 1.75]}}}, "hydrogen's_vibrations_in_r²SCAN": {"moving_atoms_with_all_others_held": ["H200"], "harmonic_modes_per_cm": {"start": ["266i", 704, 3273], "top": ["266i", 704, 3273], "end": [694, 1014, 3442]}, "zero_point_energy_to_add_eV": {"barrier": {"H": 0.0, "D": 0.0}, "reverse_barrier": {"H": -0.073, "D": -0.051}, "reaction_energy": {"H": 0.073, "D": 0.051}}}, "electrons_in_HSE06": {"gap of monolayer WS₂, eV": 2.07, "start": {"iao_charges": {"F199": -0.41, "H200": 0.44, "Hf63": 1.53, "O190": -0.82}}, "top": {"iao_charges": {"F199": -0.41, "H200": 0.44, "Hf63": 1.53, "O190": -0.82}}, "end": {"iao_charges": {"F199": -0.56, "H200": 0.37, "Hf63": 1.57, "O190": -0.8}}}, "ends_in_HSE06": {"start": [{"atom": "F199", "bonds_angstrom": {"H200": 0.95, "Hf63": 2.227}, "bond_angles_degrees": [101.0]}, {"atom": "H200", "bonds_angstrom": {"F199": 0.95}}, {"atom": "Hf63", "bonds_angstrom": {"O138": 1.936, "O178": 2.047, "O98": 2.122, "O116": 2.129, "F199": 2.227, "O141": 2.284, "O190": 2.297}}, {"atom": "O190", "bonds_angstrom": {"Hf89": 2.045, "Hf69": 2.102, "Hf63": 2.297}, "bond_angles_degrees": [100.7, 107.5, 138.9]}], "end": [{"atom": "F199", "bonds_angstrom": {"Hf63": 2.002}}, {"atom": "H200", "bonds_angstrom": {"O190": 0.971}}, {"atom": "Hf63", "bonds_angstrom": {"O138": 1.927, "F199": 2.002, "O178": 2.059, "O98": 2.117, "O116": 2.232, "O141": 2.244}}, {"atom": "O190", "bonds_angstrom": {"H200": 0.971, "Hf89": 2.198, "Hf69": 2.204}, "bond_angles_degrees": [104.2, 108.3, 141.6]}]}, "near_atoms_in_HSE06_angstrom": {"start": {"H200": [0.0, 0.0, 0.0], "F199": [0.22, -0.91, 0.18], "O190": [-0.39, 0.97, 1.67], "S27": [0.36, 0.88, -1.91], "Hf63": [1.01, -0.75, 2.25], "O178": [2.02, 0.86, 1.51], "S13": [-1.23, -1.91, -1.91], "Hf89": [-2.3, 0.37, 2.06], "O98": [-0.96, -1.38, 2.7], "O162": [-2.79, -1.41, 1.0], "O138": [1.58, -2.45, 1.53], "S24": [1.96, -1.9, -1.87], "Hf69": [0.85, 2.63, 2.04], "O127": [-3.07, 1.7, 0.88], "O160": [0.23, 4.12, 0.91], "O148": [-1.84, 0.79, 4.01], "O116": [0.81, -0.69, 4.37], "O141": [3.07, -0.86, 3.23], "O166": [-1.24, 3.2, 3.0], "Hf73": [3.72, 1.24, 2.52], "O129": [0.9, 2.23, 4.03], "Hf77": [1.37, -4.33, 2.01], "Hf75": [-1.26, 4.9, 1.99], "O168": [1.5, -3.54, 3.93], "Hf58": [2.37, -1.99, 4.92], "O95": [0.72, 5.14, 3.31]}, "top, those over 0.1 Å from the start": {}, "end, those over 0.1 Å from the start": {"H200": [-0.24, 1.02, 0.72], "F199": [0.14, -0.65, 0.36], "O190": [-0.66, 1.57, 1.39], "S27": [0.48, 0.9, -1.86], "Hf63": [1.03, -0.95, 2.13], "O178": [1.79, 0.93, 1.76], "S13": [-1.11, -1.86, -1.85], "Hf89": [-2.44, 0.42, 1.98], "O98": [-1.01, -1.2, 2.65], "O162": [-2.89, -1.4, 1.01], "O138": [1.58, -2.66, 1.44], "S24": [2.06, -1.86, -1.82], "Hf69": [0.85, 2.96, 2.21], "O127": [-3.38, 1.63, 0.8], "O160": [0.26, 4.57, 1.08], "O148": [-1.92, 0.92, 3.88], "O141": [3.02, -0.99, 3.16], "O166": [-1.27, 3.44, 3.04], "Hf73": [3.61, 1.22, 2.51], "O129": [0.79, 2.25, 4.08], "Hf77": [1.26, -4.55, 1.96], "Hf75": [-1.55, 5.04, 1.93], "O168": [1.36, -3.58, 3.9], "Hf58": [2.29, -2.06, 4.88], "O95": [0.99, 4.93, 3.44]}}, "run_times": ["r²SCAN relaxation in our DFT code (198 atoms): 143 s on 16 vCPUs (AMD EPYC).", "r²SCAN single point with a search for lower states in our DFT code, 3 runs (198 to 200 atoms): 217 to 305 s each on 16 vCPUs (AMD EPYC).", "sketches of the reaction's routes from a model of springs: 3 s on 2 vCPUs (Intel Xeon).", "searches for saddles and their ends with a learned potential, and not DFT (200 atoms): 27 s on one shared H100.", "search of the reaction's routes with the learned potential PET-MAD (200 atoms): 1,024 s on 16 vCPUs (AMD EPYC).", "r²SCAN single point in our DFT code, 2 runs (200 atoms): 51 to 79 s each on 16 vCPUs (AMD EPYC, Intel Xeon).", "r²SCAN relaxation of a reaction's end in our DFT code, 5 runs (200 atoms): 178 to 618 s each on 16 vCPUs (AMD EPYC, Intel Xeon).", "r²SCAN elastic band in our DFT code (200 atoms): 642 s on 16 vCPUs (Intel Xeon).", "HSE06 relaxation in our DFT code (198 atoms): 1,190 s on 16 vCPUs (AMD EPYC).", "HSE06 single point with a search for lower states in our DFT code (198 atoms): 57 s on one H200.", "HSE06 relaxation of a reaction's end in our DFT code, 3 runs (200 atoms): 699 to 1,877 s each on 16 vCPUs (Intel Xeon).", "HSE06 elastic band in our DFT code (200 atoms): 1,181 s on 32 vCPUs (Intel Xeon).", "HSE06 single point with a search for lower states in our DFT code, 2 runs (200 atoms): 1,369 to 1,423 s each on 32 vCPUs (AMD EPYC).", "HISS single point with a search for lower states in our DFT code, 2 runs (200 atoms): 1,218 to 3,698 s each on 32 vCPUs (AMD EPYC, Intel Xeon).", "HISS single point with a search for lower states in our DFT code (198 atoms): 91 s on one H100.", "RPBE single point with a search for lower states in our DFT code, 3 runs (198 to 200 atoms): 136 to 170 s each on 16 vCPUs (AMD EPYC, Intel Xeon, Intel Xeon 6975P-C).", "r²SCAN displacements of hydrogen in our DFT code, 2 runs (200 atoms): 275 to 297 s each on 16 vCPUs (Intel Xeon 6975P-C)."]}